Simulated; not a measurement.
{"formula": "K3ScNb2O8", "space_group": "P-3m1", "property": "band gap", "method": {"name": "HSE06, without phonons or spin–orbit coupling, but for the values that name the coupling", "program": "dft"}, "structure": {"cell": {"a": 5.929, "c": 7.502}, "sites": [["K", "1a", 0, 0, 0], ["K", "2d", "1/3", "2/3", 0.3352], ["Sc", "1b", 0, 0, 0.5], ["Nb", "2d", "1/3", "2/3", 0.7641], ["O", "2d", "1/3", "2/3", 1.0029], ["O", "6i", 0.1649, 0.8351, 0.6694]], "relaxed_in": "r²SCAN", "starting_structure": "a calculated one from the Alexandria database"}, "values": {"band_gap_eV": 5.58, "gap_type": "indirect", "valence_top_at": "M", "conduction_bottom_at": "Γ", "least_direct_gap_eV": 5.69, "least_direct_gap_at": "Γ", "band_gap_with_spin_orbit_eV": 5.56}, "ground_state": {"method": "r²SCAN", "program": "dft", "energy_above_hull_meV_per_atom": 40, "band_gap_eV": 4.44, "magnetic_order": "none"}, "notes_on_the_results": {"notes": ["The gap with spin–orbit coupling is HSE06's, less the 0.02 eV that the coupling takes from the gap in r²SCAN on this structure."], "on_the_method": {"known_error": "In our tests on 35 oxides of early transition metals to which it gave over 4 eV, HSE06's gap was always wider than the measured one, mostly an edge of absorption, by 1.0 eV on average."}}, "run_times": {"this_property": ["HSE06 single point with band energies (14 atoms, 36 k-points, bands at 3 k-points): 51 s on 16 vCPUs (Intel Xeon).", "r²SCAN+SOC single point with band energies (14 atoms, 48 k-points, with a search for the band edges over many further k-points): 11 s on 16 vCPUs (Intel Xeon).", "Together these used 17 vCPU-minutes.", "Of these, the runs added for a study of the band edges with spin–orbit coupling (methods run: r²SCAN+SOC) used 2.9 vCPU-minutes.", "A calculation may also rest on runs that weren't added for it."]}}